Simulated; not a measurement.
{"material": "amorphous As₁₉S₇₃Te₈", "family": "infrared chalcogenide glasses", "design": {"base": "S", "second": "Te", "second_percent": 8, "third": "As", "third_percent": 19, "fourth": null, "fourth_percent": 0}, "nominal_atomic_percent": {"As": 19.0, "S": 73.0, "Te": 8.0}, "method": "One cell of this glass, which learned potentials quenched from the melt and DFT then relaxed. One cell's values scatter about the glass's. The melts were cooled under a load, which was chosen to bring six trial glasses near their measured densities. So fast a quench leaves more disorder than a real glass has, and the composition may really crystallise or unmix. VASP then calculated the cells in r²SCAN+rVV10 at one k-point, without spin. A cell counts as relaxed if no force is over 0.15 eV/Å. A learned potential proposes how the ions follow a strain or a field, and directions in which it slides are pinned. That can leave one cell's modulus a fifth too high. The moduli are Voigt's averages, an upper bound. Neighbours are counted within 0.4 Å of the sum of their covalent radii but not across four-membered rings, and their means are over the atoms. The mean bond length averages each kind of bond's median. The formation energy is from the elements' crystals and molecules, whose runs had their own cutoff and k-meshes, with no correction. The electrons' responses are plain r²SCAN's. The spectrum is of independent electrons on a finer mesh, with the empty bands raised by HSE06's shift. Tauc's line is fitted where α is 100,000 to 400,000 per cm. The index is at 1550 nm, from that spectrum alone. The index leaves out the defects' absorption, below the Tauc gap or under 0.25 eV in r²SCAN. A nearly gapless cell's index can be a fifth from the others'.", "check_against_measurements": {"summary": "Against measurements on chalcogenide films and glasses, this method's mean error, and its root-mean-square error in a change, were: density 3% low and 4% (32 cases, and 1 with no value); Young's modulus 14% low and 20% (32 cases); index 7% high and 11% (18 cases); dielectric constant κ 4% high and 24% (8 cases, and 2 with no value); Tauc gap 22% low and 29% (27 cases). Over amorphous materials of all sorts, they were 1% high and 2% for 50 bond lengths, and 1% high and 13% for 53 coordination numbers. Between like materials the Tauc gap did no better than predicting no change. There were too few cases to judge dielectric constant κ. No formation energy or thermal conductivity was compared.", "properties": {"density": {"bar": "met", "least_change_taken_as_resolved": "10%"}, "Young's modulus": {"bar": "missed, with an error in a change of 20%, against a bar of 13% and 44% for predicting no change", "least_change_taken_as_resolved": "22%"}, "refractive index": {"bar": "missed, with an error in a change of 11%, against a bar of 3.5% and 22% for predicting no change", "least_change_taken_as_resolved": "13%"}, "mean bond length": {"bar": "missed, with an error in a change of 2.7% among films, against a bar of 2% and 22% for predicting no change", "least_change_taken_as_resolved": "4%"}, "mean coordination number": {"bar": "missed, with an error in a change of 13% (15% among films), against a bar of 10% and 69% for predicting no change", "least_change_taken_as_resolved": "17%"}}, "failed": {"Tauc gap, between like materials": "an error in a change of 29%, against a bar of 9% and 24% for predicting no change"}}, "atoms_in_the_cell": {"As": 18, "S": 71, "Te": 8}, "density_g_per_cm3": 2.927, "youngs_modulus_gpa": 11.948, "mean_coordination": 2.206, "mean_bond_length_angstrom": 2.237, "formation_energy_ev_per_atom": 0.034, "static_dielectric_constant": 7.731, "refractive_index": 2.433, "tauc_gap_ev": 1.778, "bulk_modulus_gpa": 11.596, "shear_modulus_gpa": 4.497, "electronic_dielectric_constant": 5.858, "hse06_gap_between_levels_at_gamma_ev": 1.779, "failures": [], "structure_from_the_learned_potential": {"cubic_cell_side_angstrom": 13.8, "positions_angstrom": {"As": [[9.444, 11.867, 8.444], [0.989, 2.033, 6.39], [0.112, 13.328, 4.601], [11.393, 8.971, 7.247], [6.115, 2.555, 3.608], [13.047, 3.772, 1.73], [2.921, 10.523, 8.263], [12.732, 8.005, 0.464], [10.823, 13.354, 3.331], [3.525, 1.407, 4.84], [1.687, 9.331, 3.575], [0.108, 11.078, 9.829], [5.768, 8.349, 10.968], [6.675, 1.585, 0.531], [4.096, 7.127, 5.604], [11.55, 13.699, 10.565], [7.306, 11.134, 11.41], [10.84, 5.52, 3.81]], "S": [[6.708, 9.155, 2.059], [10.191, 0.157, 8.712], [13.755, 4.731, 13.585], [0.042, 13.325, 13.203], [0.507, 6.115, 4.014], [4.754, 13.751, 10.755], [0.189, 5.126, 9.704], [12.883, 2.049, 7.581], [3.442, 13.195, 3.74], [3.695, 5.253, 11.829], [3.403, 8.252, 8.623], [3.08, 0.829, 11.708], [7.425, 9.063, 12.334], [13.35, 6.721, 10.74], [10.219, 1.747, 3.306], [11.305, 6.256, 11.158], [6.647, 0.623, 2.531], [0.3, 1.769, 4.214], [11.132, 4.954, 1.604], [4.957, 10.528, 5.092], [3.486, 11.919, 5.373], [9.512, 7.256, 3.144], [12.091, 1.83, 0.868], [10.412, 9.7, 5.273], [7.229, 4.827, 0.046], [7.946, 5.707, 7.316], [13.669, 10.438, 2.76], [5.833, 10.348, 9.859], [9.803, 6.406, 7.658], [9.403, 10.975, 10.524], [8.943, 4.338, 4.38], [0.698, 7.889, 5.074], [8.97, 12.087, 3.532], [9.091, 3.558, 9.451], [7.87, 12.864, 5.122], [9.552, 8.344, 8.383], [5.275, 11.393, 0.124], [0.091, 9.582, 13.139], [6.925, 3.88, 12.045], [13.657, 13.377, 9.746], [8.976, 8.339, 4.802], [2.349, 11.115, 10.358], [5.107, 7.878, 7.541], [8.505, 0.672, 11.689], [10.682, 8.142, 11.496], [5.653, 1.543, 5.58], [1.395, 3.375, 13.065], [0.751, 10.387, 7.671], [8.341, 0.166, 13.645], [12.217, 9.066, 2.452], [4.207, 8.4, 12.661], [4.007, 4.858, 5.937], [9.485, 2.527, 5.137], [5.937, 6.784, 4.297], [1.837, 7.87, 1.81], [5.828, 11.001, 2.068], [8.151, 3.301, 1.072], [10.604, 8.482, 13.535], [3.376, 0.44, 13.659], [2.211, 6.159, 2.884], [1.107, 13.57, 6.636], [11.537, 11.086, 7.996], [3.213, 4.22, 13.545], [2.804, 7.114, 11.912], [13.551, 0.413, 1.212], [4.42, 0.501, 8.844], [0.066, 5.55, 7.682], [11.75, 13.189, 5.357], [3.891, 2.646, 3.006], [5.403, 7.618, 2.478], [11.852, 2.131, 10.836]], "Te": [[7.307, 5.3, 9.715], [3.436, 4.402, 8.251], [9.607, 2.93, 11.688], [6.936, 11.083, 6.433], [12.077, 4.125, 6.8], [5.522, 2.838, 9.012], [2.899, 11.844, 0.154], [12.317, 11.412, 12.983]]}}, "structure_relaxed_by_dft": {"cubic_cell_side_angstrom": 13.813, "positions_angstrom": {"As": [[9.68, 11.735, 8.458], [0.947, 1.963, 6.367], [0.067, 13.495, 4.341], [11.489, 8.936, 7.063], [5.898, 3.118, 3.047], [13.044, 3.986, 1.583], [3.127, 10.419, 8.507], [12.564, 8.072, 0.427], [10.708, 13.078, 3.111], [3.965, 1.778, 5.162], [1.489, 9.402, 3.639], [0.211, 11.025, 9.849], [5.95, 8.331, 11.19], [6.88, 1.513, 0.326], [4.041, 7.075, 5.736], [11.732, 13.724, 10.515], [7.486, 11.194, 11.393], [10.682, 5.503, 3.675]], "S": [[6.54, 9.088, 2.381], [10.349, 0.035, 8.668], [0.238, 5.035, 13.648], [0.052, 13.355, 13.445], [0.387, 6.151, 3.945], [4.636, 13.754, 10.94], [0.221, 5.481, 9.866], [12.842, 2.076, 7.534], [3.901, 13.538, 4.102], [3.859, 5.267, 11.992], [3.613, 8.11, 8.851], [3.037, 0.895, 11.954], [7.47, 9.285, 12.615], [13.111, 6.99, 10.832], [10.405, 1.504, 2.875], [11.397, 6.05, 11.74], [6.743, 1.055, 2.497], [0.221, 1.958, 4.207], [11.136, 5.213, 1.453], [5.052, 10.712, 5.428], [3.609, 12.154, 5.604], [9.308, 7.256, 3.168], [12.243, 2.223, 0.338], [10.298, 9.739, 5.249], [7.049, 4.673, 13.18], [8.436, 5.673, 7.026], [13.48, 10.468, 2.733], [6.006, 10.249, 9.924], [10.101, 6.306, 8.012], [9.62, 10.854, 10.561], [8.955, 4.011, 4.045], [0.569, 7.872, 5.081], [8.671, 12.211, 3.594], [8.899, 3.007, 8.957], [7.882, 13.042, 5.314], [9.864, 8.302, 8.488], [5.126, 11.313, 0.405], [0.028, 9.666, 13.248], [6.719, 3.52, 11.498], [0.044, 13.364, 9.746], [8.943, 8.24, 4.932], [2.404, 10.901, 10.584], [5.191, 7.659, 7.61], [8.675, 0.491, 11.641], [10.032, 7.481, 11.867], [6.088, 2.618, 5.25], [1.596, 3.5, 13.391], [0.966, 10.339, 7.766], [8.701, 0.185, 13.633], [12.034, 9.092, 2.462], [4.293, 8.448, 12.777], [3.183, 4.966, 6.194], [9.897, 2.354, 4.728], [5.864, 6.535, 4.449], [1.794, 7.951, 1.878], [5.477, 10.821, 2.407], [8.246, 3.39, 0.444], [10.457, 8.641, 13.628], [3.363, 0.498, 0.076], [2.147, 6.219, 2.925], [0.927, 13.495, 6.43], [11.76, 11.023, 7.884], [3.428, 4.317, 13.78], [2.941, 7.096, 12.037], [13.166, 0.6, 1.236], [4.024, 0.188, 9.042], [0.012, 5.672, 7.83], [11.743, 13.121, 5.102], [3.65, 2.694, 3.108], [5.396, 7.356, 2.625], [11.865, 2.16, 10.698]], "Te": [[7.269, 4.861, 9.088], [3.35, 4.333, 8.499], [9.492, 2.854, 11.268], [7.039, 11.271, 6.712], [12.119, 4.22, 6.868], [5.245, 2.326, 8.503], [2.799, 11.928, 0.369], [12.318, 11.513, 12.92]]}}, "run_times": ["melt and quench on a learned NEP in LAMMPS, and an anneal on PET-MAD-S 1.6, 6 runs (97 to 103 atoms): 1,105 to 1,746 s each on 4 vCPUs (AMD EPYC).", "r²SCAN+rVV10 relaxation in VASP, 6 runs (97 to 103 atoms): 566 to 2,208 s each on 16 vCPUs (AMD EPYC, Intel Xeon).", "r²SCAN response to a field in VASP, 4 runs (97 to 103 atoms): 1,356 to 2,264 s each on 16 vCPUs (AMD EPYC, Intel Xeon).", "r²SCAN+rVV10 force constants in VASP, 3 runs (97 to 103 atoms): 512 to 791 s each on 16 vCPUs (AMD EPYC, Intel Xeon).", "r²SCAN+rVV10 elastic constants in VASP, 6 runs (97 to 103 atoms): 1,028 to 1,335 s each on 16 vCPUs (AMD EPYC).", "HSE06 levels in VASP, 4 runs (97 to 103 atoms): 158 to 235 s each on 16 vCPUs (AMD EPYC, Intel Xeon).", "r²SCAN optical spectrum in VASP, 4 runs (97 to 103 atoms): 563 to 695 s each on 16 vCPUs (AMD EPYC).", "r²SCAN+rVV10 force constants in VASP, with no result: 307 s on 16 vCPUs (AMD EPYC)."]}